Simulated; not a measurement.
{"formula": "CaY2Sc", "space_group": "P4/mmm", "property": "altermagnetism and spin splitting", "method": {"name": "r²SCAN", "program": "dft", "known_error": "Its classing of a given order agreed with a second analysis for all 137 antiferromagnets in our tests, so it is as sure as the calculated order and structure."}, "caution": "The crystal's structure or ground state is in some doubt; see the notes after the results.", "structure": {"cell": {"a": 3.712, "c": 9.77}, "sites": [["Ca", "1a", 0, 0, 0], ["Y", "2h", 0.5, 0.5, 0.2907], ["Sc", "1b", 0, 0, 0.5]], "relaxed_in": "r²SCAN", "starting_structure": "a calculated one from the Alexandria database"}, "values": {"is_altermagnet": false, "largest_spin_moment_within_a_sphere_μB": 0.4}, "ground_state": {"method": "r²SCAN", "program": "dft", "energy_above_hull_meV_per_atom": 75, "magnetic_order": "antiferromagnetic"}, "notes_on_the_results": {"notes": ["In the calculated order, spins are parallel out to 3.71 Å, and opposed in all of the Y–Y pairs at 4.09 Å and in none at 5.25 Å. The real crystal's pattern can be another.", "It isn't an altermagnet, since an inversion takes one spin's atoms to the other's, which makes the two spins' bands the same at every k-point. None of the orders that were searched is one.", "The remaining notes are on the crystal's structure and ground state.", "DFT often gives a metal weak moments that the real one lacks, so this one's may not be real."]}}